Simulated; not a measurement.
{"formula": "Zn2FeTa2O8", "space_group": "C2/c", "property": "band gap and magnetic moments under pressure", "method": {"name": "r²SCAN+U (U = 2.5 eV on Fe), from cells of slightly less and more volume with the shape and atoms relaxed, at 0 K", "program": "dft", "known_error": "In our tests of r²SCAN on nine mostly stiff crystals without moments, the gap's dE/d ln V was on average 1.0 eV from the measured one and its dE/dP 7 meV per GPa, though a soft crystal's error per GPa can be many times that, and those tests say nothing of a magnet's slopes."}, "notes": ["The slopes leave out spin–orbit coupling, which can change them.", "The remaining notes are on the crystal's structure and ground state.", "In our tests on oxides, the gap in r²SCAN with a U missed measured ones by 0.5 eV on average, and was about as often too wide as too narrow.", "r²SCAN+U can choose the wrong magnetic order, or give one to a crystal that really has none."], "values": {"gap_slope_with_pressure_meV_per_GPa": -35.2, "gap_slope_with_log_volume_eV": 5.01, "least_direct_gap_slope_with_log_volume_eV": 4.49, "log_moment_slope_with_log_volume": 0.06, "hydrostatic_bulk_modulus_GPa": 143}, "structure": {"cell": {"a": 19.196, "b": 5.923, "c": 5.203, "beta": 89.15}, "sites": [["Zn", "8f", 0.2204, 0.1527, 0.263], ["Fe", "4e", 0, 0.1481, 0.25], ["Ta", "8f", 0.1162, 0.3406, 0.7666], ["O", "8f", 0.0596, 0.1276, 0.9194], ["O", "8f", 0.0715, 0.3886, 0.4345], ["O", "8f", 0.1808, 0.3979, 0.0629], ["O", "8f", 0.1932, 0.1456, 0.6347]], "relaxed_in": "r²SCAN+U (U = 2.5 eV on Fe)", "starting_structure": "a calculated one from the Materials Project"}, "ground_state": {"method": "r²SCAN+U", "program": "dft", "energy_above_hull_meV_per_atom": 13, "band_gap_eV": 2.59, "band_gap_with_spin_orbit_eV": 2.57, "magnetic_order": "antiferromagnetic"}, "notes_on_the_results": {"notes": ["With 2% less and more volume (steps of 0.02 in ln V), and the shape and atoms relaxed, in the same magnetic order, the pressure changes by +3.02 and −2.69 GPa, which is a bulk modulus of 143 GPa. Each 1% of volume changes a by 0.49%, b by 0.18% and c by 0.33%, and the angles too.", "The r²SCAN+U gap changes by −98 meV when squeezed and by +103 meV when stretched, so dE/d ln V is 5.01 eV and dE/dP is −35.2 meV per GPa.", "The least direct gap changes by −88 meV when squeezed and by +92 meV when stretched, so its dE/d ln V is 4.49 eV and its dE/dP is −31.5 meV per GPa.", "The integral of the spin density's size, which is 0.30 μB per atom, changes by −0.13% when squeezed and by +0.10% when stretched, so d ln m/d ln V is 0.06."]}, "run_times": {"this_property": ["r²SCAN+U relaxation in a fixed cell, 7 runs (26 atoms, 128 k-points, spin-polarised): from 2.2 min (5 steps) to 5.3 min (7 steps) on 16 vCPUs, summing to 23 min.", "r²SCAN+U single point with band energies, 3 runs (26 atoms, 128 k-points, spin-polarised): from 42 s (bands at 33 k-points) to 57 s (bands at 60 k-points) on 16 vCPUs (AMD EPYC), summing to 2.6 min.", "Together these used 6.9 vCPU-hours."]}}